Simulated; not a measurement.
{"formula": "Ba2PtO3", "space_group": "Immm", "property": "surface energy and band edges", "of": {"face": "(1 0 1)", "termination": "Ba, with O at 0.75 Å beneath it as cut"}, "method": {"name": "r²SCAN on a slab, with HSE06 for the band edges that are marked so", "program": "dft", "known_error": "In our tests on ten faces, ionisation energies were on average 0.4 eV off in HSE06 and 0.8 in r²SCAN, and up to 1.1 and 1.7 too low (MgO), and seven faces' affinities 0.3 and 0.4 eV off on average, and up to 0.9 and 1.2; the surface energy is untested."}, "notes": ["The cut breaks 21.2 Ba–O (2.75 to 2.83 Å) bonds per nm², for the two new faces together.", "The slab is bare and stoichiometric. A learned potential (PET-OMat) chose its cut and starting positions, from which r²SCAN relaxed it, with its middle held. A reconstruction may have been missed.", "The values leave out spin–orbit coupling."], "caution": "Some of these results are doubtful; see the notes after them.", "values": {"surface_energy_J_per_m2": 0.86, "ionisation_energy_eV": 1.77, "electron_affinity_eV": 1.4, "ionisation_energy_hse06_eV": 2.41, "electron_affinity_hse06_eV": 0.73, "gap_at_face_eV": 0.38, "tensile_surface_stress_averaged_over_directions_N_per_m": 1.4, "outer_atoms_move_out_from_slab_middle_A": {"Ba": -0.15}}, "structure": {"cell": {"a": 3.903, "b": 4.079, "c": 13.294}, "sites": [["Ba", "4i", 0, 0, 0.3548], ["Pt", "2a", 0, 0, 0], ["O", "2d", 0.5, 0, 0.5], ["O", "4i", 0, 0, 0.1554]], "relaxed_in": "r²SCAN", "starting_structure": "a calculated one, made by putting other elements into a structure from the Materials Project or the Crystallography Open Database and relaxing it with the learned potential PET-OMat", "slab": {"atoms": 36, "thickness_A": 22.5, "surface_cell": {"a": 4.08, "b": 7.22, "gamma": 106.4}}}, "ground_state": {"method": "r²SCAN", "program": "dft", "energy_above_hull_meV_per_atom": 0, "magnetic_order": "none"}, "notes_on_the_results": {"notes": ["The ionisation energy lies outside the usual range, so it may be wrong.", "Relaxed in a learned potential, the crystal itself gains a little by distorting, which may have lowered this surface energy by up to 0.04 J/m².", "The surface stress isn't converged with thickness: a thinner slab gives 1.1 N/m.", "The remaining notes are on the crystal's structure and ground state.", "In r²SCAN, a gap as narrow as this crystal's is often half the real one, or less."]}, "run_times": {"this_property": ["The learned potential PET-OMat, first guess at the structure, which DFT may not use (6 atoms): 12 s on 4 vCPUs (AMD EPYC).", "The learned potential PET-OMat, screening and relaxations of candidate slabs, 3 runs (at most 128 atoms): from 30 s (1 face) to 2.7 min (12 faces) on 16 vCPUs (AMD EPYC), summing to 4.1 min.", "r²SCAN relaxation in a fixed cell (12 atoms, 36 k-points, cell with vacuum, 5 steps): 22 s on 4 vCPUs (AMD EPYC).", "r²SCAN relaxation in a fixed cell, 9 runs (cell with vacuum): from 14 s (18 atoms, 36 k-points, 5 steps) to 2.2 min (84 atoms, 21 k-points, 9 steps) on 16 vCPUs (AMD EPYC), summing to 9.6 min.", "r²SCAN single point, 7 runs: from 11 s (12 atoms, 20 k-points, cell with vacuum) to 28 s (24 atoms, 16 k-points, cell with vacuum) on 4 vCPUs (AMD EPYC), summing to 2.0 min.", "r²SCAN single point, 12 runs: from 13 s (6 atoms, 2,300 k-points) to 3.0 min (84 atoms, 50 k-points, cell with vacuum) on 16 vCPUs (AMD EPYC), summing to 11 min.", "r²SCAN single point with band energies, 2 runs (cell with vacuum): 16 s (18 atoms, 56 k-points, bands at 39 k-points) and 48 s (36 atoms, 28 k-points, bands at 32 k-points) on 16 vCPUs (AMD EPYC).", "r²SCAN single point with band energies, 2 runs (6 atoms, bands at 1 k-point): 7 s (147 k-points) and 8 s (243 k-points) on 4 vCPUs (AMD EPYC).", "HSE06 single point with band energies (6 atoms, 147 k-points, bands at 5 k-points): 10 s on 16 vCPUs (AMD EPYC).", "HSE06 single point, 4 runs (cell with vacuum): from 16 s (12 atoms, 20 k-points) to 6.3 min (60 atoms, 8 k-points) on 16 vCPUs (AMD EPYC), summing to 9.5 min.", "Together these used 9.6 vCPU-hours.", "These runs were for 4 cuts of its faces together."]}}